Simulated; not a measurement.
{"formula": "La2NiGa8", "space_group": "P4/mmm", "property": "optical response and colour of a metal", "method": {"name": "r²SCAN", "program": "dft", "known_error": "In our tests on 21 metals, its reflectance near 633 nm missed the measured one by 4 percentage points in the median, but by 19 to 28 in copper, TiN and AuAl₂, and in an earlier test by 38 in VN."}, "notes": ["The spectrum is that of independent particles, without local fields or spin–orbit coupling. The free electrons' damping isn't calculated, but taken as 0.1 eV. The transitions between bands are smeared by 0.1 eV, and their lifetimes, which would smooth peaks and dips, are left out.", "A reflectance is a flat surface's at normal incidence, and the colour is that of its mirror reflection in daylight. They and ε are means over polarisations. The film is free-standing and has that mean ε, and the sunlight is AM1.5G. The sphere is far smaller than the wavelength, and a value for a range is a mean over photon energy.", "r²SCAN misplaces the f levels of La, so the transitions from or to them are unreliable.", "The lowest plasmon is taken as the first energy at which ε₁ rises through zero with an ε₂ under 2, or under 5 if that zero is sharp. The strongest peak of energy loss can lie far higher. Over 8 eV ε₁ often grazes zero, so the plasmon can be many eV wide, and another zero could have counted. Its energy hasn't been tested against measurement."], "values": {"unscreened_plasma_energy_of_free_electrons_eV": 4.66, "least_unscreened_plasma_energy_over_polarisations_eV": 3.14, "polarisation_of_plasmon_and_onset": "across c", "lowest_plasmon_eV": 13.83, "interband_onset_eV": null, "reflectance_percent": {"450 nm": 66, "550 nm": 69, "633 nm": 67, "650 nm": 67}, "permittivity_at_633_nm": {"ε1": -10, "ε2": 30}, "interband_ε2": {"0.5 eV": 95, "0.75 eV": 59, "1 eV": 41, "1.25 eV": 40, "1.5 eV": 35, "2 eV": 29, "3 eV": 12, "5 eV": 7.2}, "plasmonic_quality_−ε1/ε2_at_633_nm": 0.34, "colour_CIELAB": {"L*": 86, "a*": -2, "b*": 2, "C*": 3}, "sunlight_absorbed_by_an_opaque_piece_percent": 31, "daylight_through_a_10_nm_film_percent": 16, "width_of_hyperbolic_range_eV": 0.0, "absorption_of_a_small_sphere_in_water_um2_per_um3": {"400 to 700 nm": 13, "700 to 1350 nm": 3.6}, "mean_interband_ε2_from_800_to_2500_nm": 50}, "structure": {"cell": {"a": 4.365, "c": 11.478}, "sites": [["La", "2g", 0, 0, 0.3026], ["Ni", "1a", 0, 0, 0], ["Ga", "2e", 0, 0.5, 0.5], ["Ga", "2h", 0.5, 0.5, 0.2872], ["Ga", "4i", 0, 0.5, 0.1114]], "relaxed_in": "r²SCAN", "starting_structure": "a guess, made by putting other elements into a known structure and scaling its cell"}, "ground_state": {"method": "r²SCAN", "program": "dft", "energy_above_hull_meV_per_atom": 164, "magnetic_order": "none"}, "notes_on_the_results": {"notes": ["The free electrons' plasma energy is 4.66 eV (5.3 across c and 3.1 along c). The plasmon is given for light polarised across c, where the crystal conducts best. With the transitions between bands, the lowest plasmon lies at 13.83 eV, where that polarisation's ε₁ rises through zero and ε₂, with the free electrons' part, is 0.34.", "For light polarised across c, the ε₂ of the transitions between bands is already over 1 at 0.3 eV, the lowest energy that is looked at, so no onset is given. A clear window, in which it stays under 1 just above the plasmon, is looked for only where the plasmon lies under 5 eV.", "The absorption of a small sphere of it in water has no strong, clear peak between 0.5 and 5 eV, but rises to 70 μm² per μm³ by 5 eV. The sphere's plasmon needs ε₁ near −3.5 and a small ε₂.", "From 1.10 eV to 1.51 eV, ε₁ is negative for one polarisation and positive for another, and that is the widest of several such stretches. But to count as hyperbolic it has to be larger in size than ε₂ in both, and no such range is 0.05 eV wide. Within that stretch it comes nearest at 1.40 eV, where ε is −15 + 34i across c and 1.6 + 43i along c."]}, "run_times": {"this_property": ["r²SCAN single point with independent-particle optics (11 atoms, 294 k-points, 147-point k-mesh for the optics, 166 bands, k·p interpolation between the k-points): 62 s on 4 vCPUs (AMD EPYC)."]}}